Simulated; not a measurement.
{"formula": "C12H16O3S", "space_group": "P2_1", "property": "Bader charges", "method": {"name": "r²SCAN+rVV10, with Bader's analysis of the density", "program": "our DFT code", "known_error": "In our tests on over 100 crystals, our DFT code's and VASP's mean charges of an element differed by 0.01 e in the median, and by about 0.3 e at most, in perchlorates, where our DFT code's match a calculation with all the electrons."}, "notes": ["Sites are numbered by element in the order of the structure's list, and are given only where an element's atoms differ by 0.05 e or more.", "A Bader charge is not an oxidation state: in a salt it's usually smaller, and in an alloy it also counts how the atoms share the space.", "Our own script averages the atoms' charges, and gives any maximum of the density on a bond between two like atoms of a non-metal or metalloid to those atoms.", "The remaining notes are on the crystal's structure and ground state.", "In a crystal of molecules, the gap in r²SCAN+rVV10 was typically 35 to 45% narrower than by G₀W₀ in our tests."], "structure": {"cell": {"a": 7.754, "b": 5.62, "c": 12.993, "beta": 100.46}, "sites": [["C", "2a", 0.0152, 0, 0.4062], ["C", "2a", 0.0785, 0.4233, 0.3091], ["C", "2a", 0.0925, 0.8438, 0.6948], ["C", "2a", 0.1252, 0.633, 0.6462], ["C", "2a", 0.1576, 0.9515, 0.1425], ["C", "2a", 0.1881, 0.0755, 0.4105], ["C", "2a", 0.2176, 0.2889, 0.361], ["C", "2a", 0.2448, 0.9686, 0.8928], ["C", "2a", 0.2795, 0.6811, 0.0422], ["C", "2a", 0.2827, 0.7131, 0.9268], ["C", "2a", 0.3395, 0.9318, 0.4665], ["C", "2a", 0.3473, 0.9041, 0.1902], ["H", "2a", -0.01, 0.8343, 0.4438], ["H", "2a", 0.1033, 0.5877, 0.2706], ["H", "2a", 0.0683, 0.9419, 0.1983], ["H", "2a", 0.1114, 0.0249, 0.8977], ["H", "2a", 0.1409, 0.1234, 0.1019], ["H", "2a", 0.1872, 0.5915, 0.8824], ["H", "2a", 0.2595, 0.5743, 0.6503], ["H", "2a", 0.2964, 0.4927, 0.0653], ["H", "2a", 0.3092, 0.7421, 0.4627], ["H", "2a", 0.3507, 0.3477, 0.3607], ["H", "2a", 0.3372, 0.0918, 0.9386], ["H", "2a", 0.3605, 0.7643, 0.2501], ["H", "2a", 0.3717, 0.9792, 0.5495], ["H", "2a", 0.4118, 0.6581, 0.9132], ["H", "2a", 0.4217, 0.0619, 0.2199], ["H", "2a", 0.457, 0.9618, 0.4329], ["O", "2a", 0.1177, 0.7605, 0.0689], ["O", "2a", 0.414, 0.8198, 0.1012], ["O", "2a", 0.4367, 0.9008, 0.7431], ["S", "2a", 0.2717, 0.0233, 0.759]], "relaxed_in": "r²SCAN+rVV10", "starting_structure": "a measured one from the Crystallography Open Database"}, "values": {"mean_charges_e": {"C": 0.11, "H": 0.06, "O": -1.18, "S": 1.31}, "charges_of_unlike_sites_e": {"C1": -0.05, "C2": -0.04, "C3": -0.22, "C4": -0.03, "C5": 0.47, "C6": -0.02, "C7": -0.04, "C8": -0.16, "C9": 1.0, "C10": 0.02, "C11": -0.03, "C12": 0.44, "H1": 0.06, "H2": 0.06, "H3": 0.03, "H4": 0.1, "H5": 0.03, "H6": 0.03, "H7": 0.08, "H8": 0.03, "H9": 0.03, "H10": 0.09, "H11": 0.08, "H12": 0.03, "H13": 0.05, "H14": 0.07, "H15": 0.1, "H16": 0.02, "O1": -1.1, "O2": -1.11, "O3": -1.34}, "mean_basin_volumes_Å3": {"C": 9.4, "H": 6.4, "O": 14.8, "S": 17.2}}, "ground_state": {"method": "r²SCAN+rVV10", "program": "our DFT code", "energy_above_hull_meV_per_atom": 191, "magnetic_order": "none"}, "notes_on_the_results": {"notes": ["The remaining notes are on the crystal's structure and ground state.", "Its volume ends 6% smaller than in the measured structure from which it began. The calculation leaves out thermal and zero-point expansion."]}, "run_times": {"this_property": ["Our DFT code, r²SCAN+rVV10 single point with Bader charges (64 atoms, 80 k-points): 45 s on 16 vCPUs (AMD EPYC)."]}}